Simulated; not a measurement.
{"material": "amorphous Sc₀.₉Ga₀.₁O₁.₅ on 4H-SiC", "family": "amorphous insulators on GaN and silicon carbide", "design": {"channel": "4H-SiC", "host": "Sc", "guest": "Ga", "share": 0.1, "nitrogen": 0}, "what": "one periodic stack of amorphous Sc₀.₉Ga₀.₁O₁.₅ and 4H-SiC(0001), with two interfaces", "formula": "Ga4Sc36C120H24O72Si120", "method": "Quenched from the melt with the learned potential PET-MAD, and partly relaxed in r²SCAN with the channel's inner planes held. The barriers use this stack's line-up, HSE06 edges for the channel, and dielectric-dependent PBE0 edges for the vibrating glass. The channel is two mirrored halves, whose backs are capped with hydrogen and face each other across a gap.", "check_against_measurements": {"summary": "Barriers for holes were compared with 18 photoemission values from three groups, mostly of simple oxides on GaN. A change of insulator within one group's values was 0.63 eV off, against 1.03 eV for predicting no change, but among the metal oxides alone it was hardly better than predicting no change. Barriers for electrons failed the same check (1.6 eV off, no better than no change), and oxynitrides, the interface's own dipole and the other properties are unchecked.", "properties": {"barrier for holes": {"bar": "missed, with an error in a change of 0.63 eV, where 0.5 was allowed and predicting no change gives 1.03", "least_change_taken_as_resolved": "0.65 eV"}}, "failed": {"barrier for electrons": "an error in a change of 1.63 eV, against a bar of 0.50 and 1.60 for predicting no change"}}, "known_limit": "Against 12 measured cases on GaN and SiC, ten of this method's conduction edges were within about 0.8 eV, as often high as low. MgO's was about 3 eV too low, and that of an oxide of Al and Ti 1.5 eV too high. So a change in the barrier for electrons between insulators was no better than predicting none.", "caveats": ["By our own rule, a cell is partly crystallised if its cations' strongest Bragg peak is over half a perfect crystal's. Glassy ones have 0.15 to 0.4 of it, and some lie between.", "The hybrid's gaps of these glasses can miss those of real films by about 2 eV either way. Silica's is 9.9 eV against a measured 8.9 (Afanas'ev and Stesmans, 2000), and MgO's barriers on GaN are 2.3 eV for holes and 0.1 for electrons, against a measured 1.2 and 2.8 (Supardan and colleagues, 2019)."], "quench_ps": 13.8, "partly_crystallised": false, "strongest_bragg_peak_of_the_cations": 0.383, "barriers_ev": {"electrons": 0.172, "holes": 2.6}, "r2scan_gap_at_one_k_point_ev": 2.212, "largest_force_left_ev_angstrom": 0.106, "structure_from_learned_potential": {"lattice_angstrom": [[9.228, 5.328, 0.0], [-9.228, 5.328, 0.0], [0.0, 0.0, 43.569]], "sites_fractional": [["Si", 0.0006, 0.5047, 0.6289], ["Si", 0.1642, 0.8345, 0.6287], ["Si", 1.0, 0.0014, 0.6291], ["Si", 0.1657, 0.3326, 0.6281], ["Si", 0.333, 0.6684, 0.629], ["Si", 0.3324, 0.1688, 0.6298], ["Si", 0.4992, 0.5013, 0.6299], ["Si", 0.667, 0.8358, 0.6301], ["Si", 0.4972, 0.0004, 0.6296], ["Si", 0.6641, 0.3344, 0.6298], ["Si", 0.833, 0.6693, 0.6293], ["Si", 0.8308, 0.1658, 0.6291], ["C", 0.1674, 0.6687, 0.6142], ["C", 0.3328, 0.0024, 0.615], ["C", 0.1667, 0.1673, 0.6145], ["C", 0.3329, 0.5009, 0.6151], ["C", 0.5006, 0.8355, 0.6151], ["C", 0.4988, 0.3352, 0.6149], ["C", 0.6651, 0.6683, 0.6153], ["C", 0.832, 0.0007, 0.6148], ["C", 0.6645, 0.1673, 0.6154], ["C", 0.8316, 0.5012, 0.6152], ["C", 0.9983, 0.834, 0.6143], ["C", 0.9983, 0.3339, 0.615], ["Si", 0.1668, 0.667, 0.5712], ["Si", 0.3334, 0.0006, 0.5715], ["Si", 0.1668, 0.1665, 0.5712], ["Si", 0.3334, 0.5002, 0.5714], ["Si", 0.5003, 0.8339, 0.5715], ["Si", 0.4998, 0.3338, 0.5715], ["Si", 0.6663, 0.667, 0.5716], ["Si", 0.8328, 0.9999, 0.5714], ["Si", 0.6661, 0.1667, 0.5716], ["Si", 0.8328, 0.5002, 0.5716], ["Si", 0.9995, 0.8332, 0.5713], ["Si", 0.9995, 0.3333, 0.5714], ["C", 0.1667, 0.5, 0.5569], ["C", 0.3333, 0.8333, 0.5569], ["C", 0.1667, 1.0, 0.5569], ["C", 0.3333, 0.3333, 0.5569], ["C", 0.5, 0.6667, 0.5569], ["C", 0.5, 0.1667, 0.5569], ["C", 0.6667, 0.5, 0.5569], ["C", 0.8333, 0.8333, 0.5569], ["C", 0.6667, 1.0, 0.5569], ["C", 0.8333, 0.3333, 0.5569], ["C", 0.0, 0.6667, 0.5569], ["C", 0.0, 0.1667, 0.5569], ["Si", 0.1667, 0.5, 0.5134], ["Si", 0.3333, 0.8333, 0.5134], ["Si", 0.1667, 1.0, 0.5134], ["Si", 0.3333, 0.3333, 0.5134], ["Si", 0.5, 0.6667, 0.5134], ["Si", 0.5, 0.1667, 0.5134], ["Si", 0.6667, 0.5, 0.5134], ["Si", 0.8333, 0.8333, 0.5134], ["Si", 0.6667, 1.0, 0.5134], ["Si", 0.8333, 0.3333, 0.5134], ["Si", 0.0, 0.6667, 0.5134], ["Si", 0.0, 0.1667, 0.5134], ["C", 0.1667, 0.6667, 0.4989], ["C", 0.3333, 0.0, 0.4989], ["C", 0.1667, 0.1667, 0.4989], ["C", 0.3333, 0.5, 0.4989], ["C", 0.5, 0.8333, 0.4989], ["C", 0.5, 0.3333, 0.4989], ["C", 0.6667, 0.6667, 0.4989], ["C", 0.8333, 0.0, 0.4989], ["C", 0.6667, 0.1667, 0.4989], ["C", 0.8333, 0.5, 0.4989], ["C", 0.0, 0.8333, 0.4989], ["C", 0.0, 0.3333, 0.4989], ["Si", 0.1667, 0.6667, 0.4556], ["Si", 0.3333, 0.0, 0.4556], ["Si", 0.1667, 0.1667, 0.4556], ["Si", 0.3333, 0.5, 0.4556], ["Si", 0.5, 0.8333, 0.4556], ["Si", 0.5, 0.3333, 0.4556], ["Si", 0.6667, 0.6667, 0.4556], ["Si", 0.8333, 0.0, 0.4556], ["Si", 0.6667, 0.1667, 0.4556], ["Si", 0.8333, 0.5, 0.4556], ["Si", 0.0, 0.8333, 0.4556], ["Si", 0.0, 0.3333, 0.4556], ["C", 1.0, 0.5, 0.4413], ["C", 0.1667, 0.8333, 0.4413], ["C", 0.0, 0.0, 0.4413], ["C", 0.1667, 0.3333, 0.4413], ["C", 0.3333, 0.6667, 0.4413], ["C", 0.3333, 0.1667, 0.4413], ["C", 0.5, 0.5, 0.4413], ["C", 0.6667, 0.8333, 0.4413], ["C", 0.5, 1.0, 0.4413], ["C", 0.6667, 0.3333, 0.4413], ["C", 0.8333, 0.6667, 0.4413], ["C", 0.8333, 0.1667, 0.4413], ["Si", 1.0, 0.5, 0.3978], ["Si", 0.1667, 0.8333, 0.3978], ["Si", 0.0, 0.0, 0.3978], ["Si", 0.1667, 0.3333, 0.3978], ["Si", 0.3333, 0.6667, 0.3978], ["Si", 0.3333, 0.1667, 0.3978], ["Si", 0.5, 0.5, 0.3978], ["Si", 0.6667, 0.8333, 0.3978], ["Si", 0.5, 1.0, 0.3978], ["Si", 0.6667, 0.3333, 0.3978], ["Si", 0.8333, 0.6667, 0.3978], ["Si", 0.8333, 0.1667, 0.3978], ["C", 0.1667, 0.6667, 0.3834], ["C", 0.3333, 0.0, 0.3834], ["C", 0.1667, 0.1667, 0.3834], ["C", 0.3333, 0.5, 0.3834], ["C", 0.5, 0.8333, 0.3834], ["C", 0.5, 0.3333, 0.3834], ["C", 0.6667, 0.6667, 0.3834], ["C", 0.8333, 0.0, 0.3834], ["C", 0.6667, 0.1667, 0.3834], ["C", 0.8333, 0.5, 0.3834], ["C", 0.0, 0.8333, 0.3834], ["C", 0.0, 0.3333, 0.3834], ["H", 0.1667, 0.6667, 0.3588], ["H", 0.3333, 0.0, 0.3588], ["H", 0.1667, 0.1667, 0.3588], ["H", 0.3333, 0.5, 0.3588], ["H", 0.5, 0.8333, 0.3588], ["H", 0.5, 0.3333, 0.3588], ["H", 0.6667, 0.6667, 0.3588], ["H", 0.8333, 0.0, 0.3588], ["H", 0.6667, 0.1667, 0.3588], ["H", 0.8333, 0.5, 0.3588], ["H", 0.0, 0.8333, 0.3588], ["H", 0.0, 0.3333, 0.3588], ["Si", 0.0009, 0.501, 0.9997], ["Si", 0.1666, 0.8348, 0.9996], ["Si", 0.9977, 0.0029, 0.0002], ["Si", 0.1672, 0.3357, 0.999], ["Si", 0.3354, 0.6691, 0.9992], ["Si", 0.3331, 0.1636, 0.9989], ["Si", 0.4983, 0.4991, 0.9996], ["Si", 0.6688, 0.8372, 0.999], ["Si", 0.5012, 0.0008, 0.9996], ["Si", 0.6635, 0.3322, 0.9995], ["Si", 0.8336, 0.6699, 0.0], ["Si", 0.8332, 0.1712, 0.9998], ["C", 0.1667, 0.668, 0.0138], ["C", 0.3327, 0.9991, 0.0145], ["C", 0.1673, 0.168, 0.0132], ["C", 0.334, 0.5015, 0.0142], ["C", 0.5017, 0.834, 0.0139], ["C", 0.4982, 0.3327, 0.014], ["C", 0.6664, 0.6678, 0.0136], ["C", 0.8325, 0.0028, 0.0145], ["C", 0.6662, 0.1689, 0.0144], ["C", 0.833, 0.5013, 0.0132], ["C", 0.9995, 0.8352, 0.014], ["C", 0.0011, 0.336, 0.0144], ["Si", 0.1669, 0.6669, 0.0575], ["Si", 0.3332, 0.9998, 0.0576], ["Si", 0.167, 0.1671, 0.0572], ["Si", 0.3335, 0.5002, 0.0575], ["Si", 0.5004, 0.8333, 0.0574], ["Si", 0.4994, 0.3328, 0.0575], ["Si", 0.6665, 0.667, 0.0575], ["Si", 0.8329, 0.0005, 0.0577], ["Si", 0.6664, 0.1671, 0.0576], ["Si", 0.8333, 0.5001, 0.0574], ["Si", 1.0, 0.8337, 0.0577], ["Si", 0.0004, 0.334, 0.0576], ["C", 0.1667, 0.5, 0.0721], ["C", 0.3333, 0.8333, 0.0721], ["C", 0.1667, 1.0, 0.0721], ["C", 0.3333, 0.3333, 0.0721], ["C", 0.5, 0.6667, 0.0721], ["C", 0.5, 0.1667, 0.0721], ["C", 0.6667, 0.5, 0.0721], ["C", 0.8333, 0.8333, 0.0721], ["C", 0.6667, 1.0, 0.0721], ["C", 0.8333, 0.3333, 0.0721], ["C", 0.0, 0.6667, 0.0721], ["C", 0.0, 0.1667, 0.0721], ["Si", 0.1667, 0.5, 0.1156], ["Si", 0.3333, 0.8333, 0.1156], ["Si", 0.1667, 1.0, 0.1156], ["Si", 0.3333, 0.3333, 0.1156], ["Si", 0.5, 0.6667, 0.1156], ["Si", 0.5, 0.1667, 0.1156], ["Si", 0.6667, 0.5, 0.1156], ["Si", 0.8333, 0.8333, 0.1156], ["Si", 0.6667, 1.0, 0.1156], ["Si", 0.8333, 0.3333, 0.1156], ["Si", 0.0, 0.6667, 0.1156], ["Si", 0.0, 0.1667, 0.1156], ["C", 0.1667, 0.6667, 0.1301], ["C", 0.3333, 0.0, 0.1301], ["C", 0.1667, 0.1667, 0.1301], ["C", 0.3333, 0.5, 0.1301], ["C", 0.5, 0.8333, 0.1301], ["C", 0.5, 0.3333, 0.1301], ["C", 0.6667, 0.6667, 0.1301], ["C", 0.8333, 0.0, 0.1301], ["C", 0.6667, 0.1667, 0.1301], ["C", 0.8333, 0.5, 0.1301], ["C", 0.0, 0.8333, 0.1301], ["C", 0.0, 0.3333, 0.1301], ["Si", 0.1667, 0.6667, 0.1734], ["Si", 0.3333, 0.0, 0.1734], ["Si", 0.1667, 0.1667, 0.1734], ["Si", 0.3333, 0.5, 0.1734], ["Si", 0.5, 0.8333, 0.1734], ["Si", 0.5, 0.3333, 0.1734], ["Si", 0.6667, 0.6667, 0.1734], ["Si", 0.8333, 0.0, 0.1734], ["Si", 0.6667, 0.1667, 0.1734], ["Si", 0.8333, 0.5, 0.1734], ["Si", 0.0, 0.8333, 0.1734], ["Si", 0.0, 0.3333, 0.1734], ["C", 1.0, 0.5, 0.1877], ["C", 0.1667, 0.8333, 0.1877], ["C", 0.0, 0.0, 0.1877], ["C", 0.1667, 0.3333, 0.1877], ["C", 0.3333, 0.6667, 0.1877], ["C", 0.3333, 0.1667, 0.1877], ["C", 0.5, 0.5, 0.1877], ["C", 0.6667, 0.8333, 0.1877], ["C", 0.5, 1.0, 0.1877], ["C", 0.6667, 0.3333, 0.1877], ["C", 0.8333, 0.6667, 0.1877], ["C", 0.8333, 0.1667, 0.1877], ["Si", 1.0, 0.5, 0.2312], ["Si", 0.1667, 0.8333, 0.2312], ["Si", 0.0, 0.0, 0.2312], ["Si", 0.1667, 0.3333, 0.2312], ["Si", 0.3333, 0.6667, 0.2312], ["Si", 0.3333, 0.1667, 0.2312], ["Si", 0.5, 0.5, 0.2312], ["Si", 0.6667, 0.8333, 0.2312], ["Si", 0.5, 1.0, 0.2312], ["Si", 0.6667, 0.3333, 0.2312], ["Si", 0.8333, 0.6667, 0.2312], ["Si", 0.8333, 0.1667, 0.2312], ["C", 0.1667, 0.6667, 0.2456], ["C", 0.3333, 0.0, 0.2456], ["C", 0.1667, 0.1667, 0.2456], ["C", 0.3333, 0.5, 0.2456], ["C", 0.5, 0.8333, 0.2456], ["C", 0.5, 0.3333, 0.2456], ["C", 0.6667, 0.6667, 0.2456], ["C", 0.8333, 0.0, 0.2456], ["C", 0.6667, 0.1667, 0.2456], ["C", 0.8333, 0.5, 0.2456], ["C", 0.0, 0.8333, 0.2456], ["C", 0.0, 0.3333, 0.2456], ["H", 0.1667, 0.6667, 0.2702], ["H", 0.3333, 0.0, 0.2702], ["H", 0.1667, 0.1667, 0.2702], ["H", 0.3333, 0.5, 0.2702], ["H", 0.5, 0.8333, 0.2702], ["H", 0.5, 0.3333, 0.2702], ["H", 0.6667, 0.6667, 0.2702], ["H", 0.8333, 0.0, 0.2702], ["H", 0.6667, 0.1667, 0.2702], ["H", 0.8333, 0.5, 0.2702], ["H", 0.0, 0.8333, 0.2702], ["H", 0.0, 0.3333, 0.2702], ["O", 0.2003, 0.8515, 0.7858], ["O", 0.3833, 0.0359, 0.8456], ["Sc", 0.045, 0.6796, 0.812], ["Sc", 0.2925, 0.8073, 0.6929], ["Sc", 0.786, 0.3123, 0.7491], ["O", 0.656, 0.3428, 0.7816], ["O", 0.489, 0.8354, 0.7189], ["Sc", 0.3625, 0.6898, 0.8793], ["Sc", 0.3793, 0.8601, 0.7559], ["O", 0.4918, 0.336, 0.7186], ["O", 0.8259, 0.6717, 0.6672], ["O", 0.3419, 0.1569, 0.9614], ["Ga", 0.1747, 0.5046, 0.944], ["Sc", 0.021, 0.8752, 0.9344], ["O", 0.1936, 0.6823, 0.7317], ["Sc", 0.558, 0.0479, 0.877], ["O", 0.9903, 0.988, 0.7791], ["Sc", 0.3492, 0.9641, 0.9333], ["O", 0.3158, 0.4923, 0.7187], ["Sc", 0.8255, 0.5028, 0.9377], ["O", 0.5037, 0.4973, 0.9616], ["O", 0.3549, 0.4603, 0.777], ["O", 0.5332, 0.6719, 0.8952], ["O", 0.8255, 0.982, 0.7259], ["O", 0.3686, 0.3219, 0.8948], ["Sc", 0.9983, 0.6544, 0.7456], ["O", 0.3433, 0.6775, 0.6667], ["O", 0.6549, 0.8254, 0.7894], ["O", 0.5285, 0.8603, 0.8459], ["O", 0.6176, 0.5775, 0.7835], ["O", 0.7057, 0.0054, 0.8966], ["Sc", 0.9181, 0.334, 0.8126], ["O", 0.6782, 0.6745, 0.7201], ["O", 0.9468, 0.6093, 0.8995], ["O", 0.8295, 0.1656, 0.6673], ["O", 0.656, 0.4988, 0.9114], ["Ga", 0.8787, 0.7046, 0.8752], ["O", 0.8558, 0.007, 0.8416], ["O", 0.6545, 0.1612, 0.7204], ["Ga", 0.4841, 0.6415, 0.7991], ["O", 0.008, 0.5091, 0.7796], ["O", 0.8265, 0.4934, 0.7255], ["O", 0.5303, 0.3623, 0.8361], ["O", 0.3378, 0.1785, 0.6676], ["O", 0.8905, 0.6834, 0.7857], ["O", 0.1534, 0.1524, 0.8453], ["Sc", 0.6781, 0.0044, 0.6998], ["O", 0.1614, 0.3273, 0.6661], ["Sc", 0.4864, 0.1582, 0.6969], ["Sc", 0.0372, 0.5197, 0.8718], ["O", 0.993, 0.8326, 0.7311], ["O", 0.0083, 0.3322, 0.8533], ["Sc", 0.8756, 0.8547, 0.6959], ["O", 0.3273, 0.6643, 0.9618], ["O", 0.0026, 0.5025, 0.9609], ["O", 0.6695, 0.8401, 0.6686], ["O", 0.0057, 0.1336, 0.9065], ["O", 0.8135, 0.1725, 0.7799], ["O", 0.4987, 0.5042, 0.6682], ["O", 0.1611, 0.8403, 0.9616], ["Sc", 0.007, 0.9674, 0.8233], ["O", 0.8341, 0.1764, 0.9629], ["O", 0.3311, 0.9894, 0.7258], ["Sc", 0.6862, 0.5057, 0.6958], ["O", 0.6514, 0.3325, 0.6675], ["O", 0.6816, 0.8393, 0.961], ["Sc", 0.2983, 0.1233, 0.8775], ["Sc", 0.5159, 0.1868, 0.8132], ["Sc", 0.9997, 0.3443, 0.6867], ["Sc", 0.9775, 0.1502, 0.7547], ["Sc", 0.1958, 0.4995, 0.7581], ["O", 0.6629, 0.3416, 0.9614], ["O", 0.346, 0.6975, 0.7864], ["Sc", 0.6837, 0.0093, 0.8092], ["O", 0.0897, 0.3083, 0.7921], ["O", 0.992, 0.3316, 0.732], ["Sc", 0.6409, 0.6663, 0.9342], ["O", 0.1853, 0.5363, 0.9027], ["O", 0.1634, 0.1721, 0.7319], ["Sc", 0.1796, 0.0127, 0.7535], ["O", 0.9858, 0.9991, 0.9624], ["O", 0.1972, 0.6754, 0.846], ["O", 0.3403, 0.1983, 0.7869], ["O", 0.0052, 0.5059, 0.6662], ["Sc", 0.7202, 0.5201, 0.8142], ["O", 0.8919, 0.5004, 0.8355], ["O", 0.8366, 0.674, 0.9607], ["Sc", 0.3523, 0.8555, 0.8223], ["Sc", 0.5179, 0.4874, 0.8703], ["Sc", 0.6992, 0.849, 0.8716], ["Sc", 0.4855, 0.3799, 0.7631], ["Sc", 0.4876, 0.6581, 0.6986], ["O", 0.997, 0.9982, 0.6659], ["Sc", 0.7818, 0.7759, 0.7623], ["O", 0.4787, 0.149, 0.9047], ["O", 0.4992, 0.9987, 0.7908], ["O", 0.0151, 0.8093, 0.8448], ["Sc", 0.2664, 0.3294, 0.8135], ["O", 0.3936, 0.8658, 0.8986], ["O", 0.499, 0.997, 0.9629], ["Ga", 0.0007, 0.1682, 0.8675], ["O", 0.4926, 0.999, 0.6682], ["O", 0.1672, 0.3469, 0.9617], ["O", 0.3979, 0.5346, 0.8372], ["O", 0.1804, 0.9669, 0.906], ["Sc", 0.4805, 0.3154, 0.9326], ["O", 0.7178, 0.6558, 0.8506], ["O", 0.8358, 0.8133, 0.9045], ["Sc", 0.8383, 0.0416, 0.9342], ["O", 0.1652, 0.8317, 0.6657], ["O", 0.6865, 0.1724, 0.8361], ["Sc", 0.294, 0.3097, 0.6987]]}, "structure_after_r2scan": {"lattice_angstrom": [[9.228, 5.328, 0.0], [-9.228, 5.328, 0.0], [0.0, 0.0, 43.569]], "sites_fractional": [["Si", 0.0013, 0.502, 0.6291], ["Si", 0.1655, 0.832, 0.629], ["Si", 0.0008, 0.9989, 0.6292], ["Si", 0.1671, 0.3303, 0.6282], ["Si", 0.3343, 0.6655, 0.6289], ["Si", 0.3337, 0.1658, 0.6297], ["Si", 0.5004, 0.4984, 0.6298], ["Si", 0.6681, 0.8328, 0.6299], ["Si", 0.4983, 0.9974, 0.6294], ["Si", 0.6651, 0.3314, 0.6295], ["Si", 0.834, 0.6664, 0.6291], ["Si", 0.8316, 0.1631, 0.6289], ["C", 0.1681, 0.6663, 0.6145], ["C", 0.3336, 0.9996, 0.6151], ["C", 0.1676, 0.165, 0.6147], ["C", 0.3339, 0.4985, 0.6151], ["C", 0.5014, 0.8328, 0.6151], ["C", 0.4999, 0.3327, 0.6149], ["C", 0.6663, 0.6658, 0.6153], ["C", 0.8331, 0.9985, 0.6148], ["C", 0.6655, 0.1648, 0.6153], ["C", 0.8326, 0.4988, 0.6152], ["C", 0.9996, 0.8319, 0.6146], ["C", 0.9994, 0.3318, 0.6152], ["Si", 0.1669, 0.6666, 0.5713], ["Si", 0.3334, 0.0001, 0.5715], ["Si", 0.167, 0.1661, 0.5713], ["Si", 0.3336, 0.4997, 0.5714], ["Si", 0.5004, 0.8335, 0.5715], ["Si", 0.4998, 0.3333, 0.5715], ["Si", 0.6664, 0.6665, 0.5716], ["Si", 0.833, 0.9994, 0.5714], ["Si", 0.6661, 0.1662, 0.5715], ["Si", 0.833, 0.4998, 0.5715], ["Si", 0.9998, 0.8329, 0.5714], ["Si", 0.9997, 0.3329, 0.5714], ["C", 0.1667, 0.5, 0.5569], ["C", 0.3333, 0.8333, 0.5569], ["C", 0.1667, 1.0, 0.5569], ["C", 0.3333, 0.3333, 0.5569], ["C", 0.5, 0.6667, 0.5569], ["C", 0.5, 0.1667, 0.5569], ["C", 0.6667, 0.5, 0.5569], ["C", 0.8333, 0.8333, 0.5569], ["C", 0.6667, 1.0, 0.5569], ["C", 0.8333, 0.3333, 0.5569], ["C", 0.0, 0.6667, 0.5569], ["C", 0.0, 0.1667, 0.5569], ["Si", 0.1667, 0.5, 0.5134], ["Si", 0.3333, 0.8333, 0.5134], ["Si", 0.1667, 1.0, 0.5134], ["Si", 0.3333, 0.3333, 0.5134], ["Si", 0.5, 0.6667, 0.5134], ["Si", 0.5, 0.1667, 0.5134], ["Si", 0.6667, 0.5, 0.5134], ["Si", 0.8333, 0.8333, 0.5134], ["Si", 0.6667, 1.0, 0.5134], ["Si", 0.8333, 0.3333, 0.5134], ["Si", 0.0, 0.6667, 0.5134], ["Si", 0.0, 0.1667, 0.5134], ["C", 0.1667, 0.6667, 0.4989], ["C", 0.3333, 0.0, 0.4989], ["C", 0.1667, 0.1667, 0.4989], ["C", 0.3333, 0.5, 0.4989], ["C", 0.5, 0.8333, 0.4989], ["C", 0.5, 0.3333, 0.4989], ["C", 0.6667, 0.6667, 0.4989], ["C", 0.8333, 0.0, 0.4989], ["C", 0.6667, 0.1667, 0.4989], ["C", 0.8333, 0.5, 0.4989], ["C", 0.0, 0.8333, 0.4989], ["C", 0.0, 0.3333, 0.4989], ["Si", 0.1667, 0.6667, 0.4556], ["Si", 0.3333, 0.0, 0.4556], ["Si", 0.1667, 0.1667, 0.4556], ["Si", 0.3333, 0.5, 0.4556], ["Si", 0.5, 0.8333, 0.4556], ["Si", 0.5, 0.3333, 0.4556], ["Si", 0.6667, 0.6667, 0.4556], ["Si", 0.8333, 0.0, 0.4556], ["Si", 0.6667, 0.1667, 0.4556], ["Si", 0.8333, 0.5, 0.4556], ["Si", 0.0, 0.8333, 0.4556], ["Si", 0.0, 0.3333, 0.4556], ["C", 1.0, 0.5, 0.4413], ["C", 0.1667, 0.8333, 0.4413], ["C", 0.0, 0.0, 0.4413], ["C", 0.1667, 0.3333, 0.4413], ["C", 0.3333, 0.6667, 0.4413], ["C", 0.3333, 0.1667, 0.4413], ["C", 0.5, 0.5, 0.4413], ["C", 0.6667, 0.8333, 0.4413], ["C", 0.5, 1.0, 0.4413], ["C", 0.6667, 0.3333, 0.4413], ["C", 0.8333, 0.6667, 0.4413], ["C", 0.8333, 0.1667, 0.4413], ["Si", 1.0, 0.5, 0.3978], ["Si", 0.1667, 0.8333, 0.3978], ["Si", 0.0, 0.0, 0.3978], ["Si", 0.1667, 0.3333, 0.3978], ["Si", 0.3333, 0.6667, 0.3978], ["Si", 0.3333, 0.1667, 0.3978], ["Si", 0.5, 0.5, 0.3978], ["Si", 0.6667, 0.8333, 0.3978], ["Si", 0.5, 1.0, 0.3978], ["Si", 0.6667, 0.3333, 0.3978], ["Si", 0.8333, 0.6667, 0.3978], ["Si", 0.8333, 0.1667, 0.3978], ["C", 0.1667, 0.6667, 0.3834], ["C", 0.3333, 0.0, 0.3834], ["C", 0.1667, 0.1667, 0.3834], ["C", 0.3333, 0.5, 0.3834], ["C", 0.5, 0.8333, 0.3834], ["C", 0.5, 0.3333, 0.3834], ["C", 0.6667, 0.6667, 0.3834], ["C", 0.8333, 0.0, 0.3834], ["C", 0.6667, 0.1667, 0.3834], ["C", 0.8333, 0.5, 0.3834], ["C", 0.0, 0.8333, 0.3834], ["C", 0.0, 0.3333, 0.3834], ["H", 0.1667, 0.6667, 0.3588], ["H", 0.3333, 0.0, 0.3588], ["H", 0.1667, 0.1667, 0.3588], ["H", 0.3333, 0.5, 0.3588], ["H", 0.5, 0.8333, 0.3588], ["H", 0.5, 0.3333, 0.3588], ["H", 0.6667, 0.6667, 0.3588], ["H", 0.8333, 0.0, 0.3588], ["H", 0.6667, 0.1667, 0.3588], ["H", 0.8333, 0.5, 0.3588], ["H", 0.0, 0.8333, 0.3588], ["H", 0.0, 0.3333, 0.3588], ["Si", 0.0018, 0.5008, 0.0002], ["Si", 0.1655, 0.836, 0.9988], ["Si", 0.9969, 0.0024, 0.001], ["Si", 0.1665, 0.3345, 0.9993], ["Si", 0.3346, 0.6694, 0.9995], ["Si", 0.3324, 0.1632, 0.999], ["Si", 0.4977, 0.4976, 0.9996], ["Si", 0.6679, 0.8356, 0.9993], ["Si", 0.5008, 0.0005, 0.9998], ["Si", 0.6643, 0.3315, 0.9999], ["Si", 0.8334, 0.6689, 0.0], ["Si", 0.8329, 0.171, 0.0001], ["C", 0.1666, 0.6692, 0.0137], ["C", 0.3323, 0.9988, 0.0143], ["C", 0.167, 0.1675, 0.0135], ["C", 0.3337, 0.5012, 0.014], ["C", 0.5014, 0.8337, 0.0139], ["C", 0.4982, 0.332, 0.014], ["C", 0.6658, 0.6668, 0.0135], ["C", 0.8312, 0.0022, 0.0147], ["C", 0.666, 0.1681, 0.0146], ["C", 0.8336, 0.5009, 0.0133], ["C", 0.9989, 0.8347, 0.014], ["C", 0.0008, 0.3352, 0.0146], ["Si", 0.1668, 0.6674, 0.0574], ["Si", 0.3329, 0.9995, 0.0575], ["Si", 0.167, 0.1671, 0.0573], ["Si", 0.3335, 0.5002, 0.0574], ["Si", 0.5003, 0.8331, 0.0574], ["Si", 0.4993, 0.3326, 0.0575], ["Si", 0.6663, 0.6667, 0.0574], ["Si", 0.8325, 0.0003, 0.0578], ["Si", 0.6663, 0.1668, 0.0577], ["Si", 0.8334, 0.5, 0.0575], ["Si", 1.0, 0.8334, 0.0576], ["Si", 0.0002, 0.3337, 0.0577], ["C", 0.1667, 0.5, 0.0721], ["C", 0.3333, 0.8333, 0.0721], ["C", 0.1667, 1.0, 0.0721], ["C", 0.3333, 0.3333, 0.0721], ["C", 0.5, 0.6667, 0.0721], ["C", 0.5, 0.1667, 0.0721], ["C", 0.6667, 0.5, 0.0721], ["C", 0.8333, 0.8333, 0.0721], ["C", 0.6667, 1.0, 0.0721], ["C", 0.8333, 0.3333, 0.0721], ["C", 0.0, 0.6667, 0.0721], ["C", 0.0, 0.1667, 0.0721], ["Si", 0.1667, 0.5, 0.1156], ["Si", 0.3333, 0.8333, 0.1156], ["Si", 0.1667, 1.0, 0.1156], ["Si", 0.3333, 0.3333, 0.1156], ["Si", 0.5, 0.6667, 0.1156], ["Si", 0.5, 0.1667, 0.1156], ["Si", 0.6667, 0.5, 0.1156], ["Si", 0.8333, 0.8333, 0.1156], ["Si", 0.6667, 1.0, 0.1156], ["Si", 0.8333, 0.3333, 0.1156], ["Si", 0.0, 0.6667, 0.1156], ["Si", 0.0, 0.1667, 0.1156], ["C", 0.1667, 0.6667, 0.1301], ["C", 0.3333, 0.0, 0.1301], ["C", 0.1667, 0.1667, 0.1301], ["C", 0.3333, 0.5, 0.1301], ["C", 0.5, 0.8333, 0.1301], ["C", 0.5, 0.3333, 0.1301], ["C", 0.6667, 0.6667, 0.1301], ["C", 0.8333, 0.0, 0.1301], ["C", 0.6667, 0.1667, 0.1301], ["C", 0.8333, 0.5, 0.1301], ["C", 0.0, 0.8333, 0.1301], ["C", 0.0, 0.3333, 0.1301], ["Si", 0.1667, 0.6667, 0.1734], ["Si", 0.3333, 0.0, 0.1734], ["Si", 0.1667, 0.1667, 0.1734], ["Si", 0.3333, 0.5, 0.1734], ["Si", 0.5, 0.8333, 0.1734], ["Si", 0.5, 0.3333, 0.1734], ["Si", 0.6667, 0.6667, 0.1734], ["Si", 0.8333, 0.0, 0.1734], ["Si", 0.6667, 0.1667, 0.1734], ["Si", 0.8333, 0.5, 0.1734], ["Si", 0.0, 0.8333, 0.1734], ["Si", 0.0, 0.3333, 0.1734], ["C", 1.0, 0.5, 0.1877], ["C", 0.1667, 0.8333, 0.1877], ["C", 0.0, 0.0, 0.1877], ["C", 0.1667, 0.3333, 0.1877], ["C", 0.3333, 0.6667, 0.1877], ["C", 0.3333, 0.1667, 0.1877], ["C", 0.5, 0.5, 0.1877], ["C", 0.6667, 0.8333, 0.1877], ["C", 0.5, 1.0, 0.1877], ["C", 0.6667, 0.3333, 0.1877], ["C", 0.8333, 0.6667, 0.1877], ["C", 0.8333, 0.1667, 0.1877], ["Si", 1.0, 0.5, 0.2312], ["Si", 0.1667, 0.8333, 0.2312], ["Si", 0.0, 0.0, 0.2312], ["Si", 0.1667, 0.3333, 0.2312], ["Si", 0.3333, 0.6667, 0.2312], ["Si", 0.3333, 0.1667, 0.2312], ["Si", 0.5, 0.5, 0.2312], ["Si", 0.6667, 0.8333, 0.2312], ["Si", 0.5, 1.0, 0.2312], ["Si", 0.6667, 0.3333, 0.2312], ["Si", 0.8333, 0.6667, 0.2312], ["Si", 0.8333, 0.1667, 0.2312], ["C", 0.1667, 0.6667, 0.2456], ["C", 0.3333, 0.0, 0.2456], ["C", 0.1667, 0.1667, 0.2456], ["C", 0.3333, 0.5, 0.2456], ["C", 0.5, 0.8333, 0.2456], ["C", 0.5, 0.3333, 0.2456], ["C", 0.6667, 0.6667, 0.2456], ["C", 0.8333, 0.0, 0.2456], ["C", 0.6667, 0.1667, 0.2456], ["C", 0.8333, 0.5, 0.2456], ["C", 0.0, 0.8333, 0.2456], ["C", 0.0, 0.3333, 0.2456], ["H", 0.1667, 0.6667, 0.2702], ["H", 0.3333, 0.0, 0.2702], ["H", 0.1667, 0.1667, 0.2702], ["H", 0.3333, 0.5, 0.2702], ["H", 0.5, 0.8333, 0.2702], ["H", 0.5, 0.3333, 0.2702], ["H", 0.6667, 0.6667, 0.2702], ["H", 0.8333, 0.0, 0.2702], ["H", 0.6667, 0.1667, 0.2702], ["H", 0.8333, 0.5, 0.2702], ["H", 0.0, 0.8333, 0.2702], ["H", 0.0, 0.3333, 0.2702], ["O", 0.2076, 0.8373, 0.7862], ["O", 0.3961, 0.0191, 0.8453], ["Sc", 0.0533, 0.6625, 0.8122], ["Sc", 0.2962, 0.8021, 0.6927], ["Sc", 0.7957, 0.3023, 0.7495], ["O", 0.6628, 0.3278, 0.7818], ["O", 0.4955, 0.8292, 0.7187], ["Sc", 0.3704, 0.6746, 0.8794], ["Sc", 0.3852, 0.8473, 0.7557], ["O", 0.4976, 0.3293, 0.7183], ["O", 0.8283, 0.6663, 0.6671], ["O", 0.338, 0.1563, 0.9614], ["Ga", 0.1774, 0.5039, 0.9449], ["Sc", 0.0401, 0.9147, 0.9306], ["O", 0.2003, 0.673, 0.7317], ["Sc", 0.5679, 0.035, 0.8771], ["O", 0.9982, 0.9773, 0.7792], ["Sc", 0.3515, 0.9449, 0.9326], ["O", 0.3232, 0.4862, 0.719], ["Sc", 0.8309, 0.501, 0.9387], ["O", 0.5041, 0.4929, 0.9615], ["O", 0.3629, 0.4438, 0.7766], ["O", 0.5431, 0.6605, 0.8949], ["O", 0.8322, 0.9763, 0.7253], ["O", 0.3765, 0.3106, 0.8948], ["Sc", 0.0052, 0.643, 0.7459], ["O", 0.3454, 0.6721, 0.6668], ["O", 0.6615, 0.8082, 0.7894], ["O", 0.5386, 0.8459, 0.8459], ["O", 0.6258, 0.5606, 0.7839], ["O", 0.7194, 0.9964, 0.8961], ["Sc", 0.9283, 0.3158, 0.8132], ["O", 0.684, 0.667, 0.7201], ["O", 0.9433, 0.5776, 0.8982], ["O", 0.8311, 0.1615, 0.6672], ["O", 0.6597, 0.4899, 0.9118], ["Ga", 0.8876, 0.687, 0.8758], ["O", 0.8669, 0.9872, 0.8417], ["O", 0.6617, 0.156, 0.7203], ["Ga", 0.4909, 0.6246, 0.7988], ["O", 0.0134, 0.4939, 0.7791], ["O", 0.8305, 0.4834, 0.7261], ["O", 0.5374, 0.3418, 0.8371], ["O", 0.3413, 0.1732, 0.6677], ["O", 0.8991, 0.6718, 0.7865], ["O", 0.1639, 0.1367, 0.8453], ["Sc", 0.684, 0.9985, 0.6992], ["O", 0.1639, 0.3244, 0.6664], ["Sc", 0.4925, 0.1527, 0.6964], ["Sc", 0.0434, 0.4991, 0.8719], ["O", 0.996, 0.8203, 0.7315], ["O", 0.0114, 0.3058, 0.8554], ["Sc", 0.8821, 0.8477, 0.6958], ["O", 0.3271, 0.6674, 0.9618], ["O", 0.0057, 0.5018, 0.9613], ["O", 0.6716, 0.8342, 0.6685], ["O", 0.0091, 0.0866, 0.9075], ["O", 0.8231, 0.1588, 0.7801], ["O", 0.5011, 0.4984, 0.6682], ["O", 0.1598, 0.8466, 0.9607], ["Sc", 0.0191, 0.9499, 0.823], ["O", 0.8339, 0.1766, 0.9628], ["O", 0.3383, 0.9809, 0.726], ["Sc", 0.6928, 0.4989, 0.6957], ["O", 0.6545, 0.3271, 0.6673], ["O", 0.6818, 0.8365, 0.9609], ["Sc", 0.3204, 0.1179, 0.8759], ["Sc", 0.5251, 0.1695, 0.8128], ["Sc", 0.0009, 0.3386, 0.6864], ["Sc", 0.9838, 0.1371, 0.7542], ["Sc", 0.2034, 0.4865, 0.7579], ["O", 0.6661, 0.3388, 0.9619], ["O", 0.3531, 0.6814, 0.786], ["Sc", 0.6929, 0.9929, 0.8092], ["O", 0.0998, 0.2983, 0.7925], ["O", 0.9999, 0.3202, 0.7318], ["Sc", 0.6488, 0.6582, 0.9352], ["O", 0.1928, 0.5253, 0.9032], ["O", 0.1727, 0.1632, 0.732], ["Sc", 0.1867, 0.002, 0.7533], ["O", 0.9815, 0.0004, 0.9636], ["O", 0.2057, 0.6571, 0.8457], ["O", 0.3481, 0.1822, 0.787], ["O", 0.0047, 0.5006, 0.6665], ["Sc", 0.7277, 0.5024, 0.8147], ["O", 0.9015, 0.4807, 0.835], ["O", 0.8324, 0.6675, 0.9611], ["Sc", 0.3615, 0.8377, 0.8222], ["Sc", 0.5287, 0.475, 0.871], ["Sc", 0.7101, 0.8347, 0.8718], ["Sc", 0.4937, 0.3639, 0.7631], ["Sc", 0.4931, 0.6522, 0.698], ["O", 0.9984, 0.9954, 0.6663], ["Sc", 0.789, 0.7593, 0.7624], ["O", 0.4906, 0.1379, 0.9048], ["O", 0.5086, 0.9818, 0.7907], ["O", 0.0233, 0.7908, 0.8452], ["Sc", 0.2752, 0.3149, 0.8135], ["O", 0.4062, 0.8523, 0.8985], ["O", 0.5014, 0.9976, 0.9631], ["Ga", 0.0104, 0.1435, 0.8691], ["O", 0.4952, 0.9938, 0.6681], ["O", 0.1663, 0.344, 0.962], ["O", 0.4082, 0.5203, 0.8369], ["O", 0.1988, 0.9603, 0.9032], ["Sc", 0.4854, 0.305, 0.9333], ["O", 0.7275, 0.6368, 0.8507], ["O", 0.8449, 0.7956, 0.904], ["Sc", 0.8321, 0.033, 0.9367], ["O", 0.1684, 0.8289, 0.6661], ["O", 0.697, 0.1569, 0.8355], ["Sc", 0.2986, 0.3036, 0.6982]]}, "definitions": "The barrier for holes is the channel's valence edge less the insulator's, and that for electrons is the insulator's conduction edge less the channel's. By our own rule, the glass's valence edge passes over one filled level for every 20 anions, which in oxides usually puts it 0.2 to 0.7 eV under the highest, and with nitrogen can put it further. Its conduction edge passes over up to as many empty levels that are spread over fewer than ten atoms.", "run_times": ["r²SCAN and HSE06 on the channel's crystal (8 atoms): 8 s on 16 vCPUs (Intel Xeon).", "melt, quench and vibrations of the glass with PET-MAD, 6 runs (105 atoms): 1,717 to 2,238 s each on 4 vCPUs (AMD EPYC).", "r²SCAN relaxation of the glass in the DFT code, 6 runs (105 atoms): 118 to 232 s each on 16 vCPUs (AMD EPYC, Intel Xeon).", "levels of the glass in the DFT code, once with HSE06 and twice with dielectric-dependent PBE0, 6 runs (105 atoms): 243 to 508 s each on 16 vCPUs (AMD EPYC, Intel Xeon).", "melt and quench of the insulator on the channel with PET-MAD, 10 runs (280 atoms): 1,095 to 1,668 s each on 16 vCPUs (AMD EPYC).", "r²SCAN relaxation of the stack in the DFT code, 10 runs (376 atoms): 184 to 478 s each on 16 vCPUs (Intel Xeon)."]}